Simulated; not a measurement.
{"material": "amorphous SiZrO₄ on 4H-SiC", "family": "amorphous insulators on GaN and silicon carbide", "design": {"channel": "4H-SiC", "host": "Zr", "guest": "Si", "share": 0.5, "nitrogen": 0}, "what": "one cell of amorphous SiZrO₄", "formula": "Zr18O72Si18", "method": "Quenched from the melt with the learned potential PET-MAD, which also gave the vibrations, and relaxed with its cell in r²SCAN (our DFT code). The gap with vibrations is from one snapshot, so its difference from the gap at rest is noisy. A gap is at Γ. It passes over one filled level for every 20 anions, and up to as many empty ones that are spread over fewer than ten atoms. The optical permittivity is from r²SCAN in VASP.", "check_against_measurements": {"summary": "Barriers for holes were compared with 18 photoemission values from three groups, mostly of simple oxides on GaN. A change of insulator within one group's values was 0.63 eV off, against 1.03 eV for predicting no change, but among the metal oxides alone it was hardly better than predicting no change. Barriers for electrons failed the same check (1.6 eV off, no better than no change), and oxynitrides, the interface's own dipole and the other properties are unchecked.", "properties": {"barrier for holes": {"bar": "missed, with an error in a change of 0.63 eV, where 0.5 was allowed and predicting no change gives 1.03", "least_change_taken_as_resolved": "0.65 eV"}}, "failed": {"barrier for electrons": "an error in a change of 1.63 eV, against a bar of 0.50 and 1.60 for predicting no change"}}, "known_limit": "Against 12 measured cases on GaN and SiC, ten of this method's conduction edges were within about 0.8 eV, as often high as low. MgO's was about 3 eV too low, and that of an oxide of Al and Ti 1.5 eV too high. So a change in the barrier for electrons between insulators was no better than predicting none.", "caveats": ["By our own rule, a cell is partly crystallised if its cations' strongest Bragg peak is over half a perfect crystal's. Glassy ones have 0.15 to 0.4 of it, and some lie between.", "The hybrid's gaps of these glasses can miss those of real films by about 2 eV either way. Silica's is 9.9 eV against a measured 8.9 (Afanas'ev and Stesmans, 2000), and MgO's barriers on GaN are 2.3 eV for holes and 0.1 for electrons, against a measured 1.2 and 2.8 (Supardan and colleagues, 2019)."], "quench_ps": 13.8, "partly_crystallised": false, "density_g_cm3": 3.539, "optical_permittivity_zz": 3.115, "gap_ev": {"r2scan": 4.764, "hse06": 5.935, "dielectric_dependent_pbe0": 7.431, "dielectric_dependent_pbe0_with_vibrations": 7.317}, "cations": {"Si": {"anions_around": 4.056, "median_bond_angstrom": 1.623}, "Zr": {"anions_around": 5.889, "median_bond_angstrom": 2.11}}, "largest_force_left_ev_angstrom": 0.055, "structure_from_learned_potential": {"lattice_angstrom": [[11.564, 0.0, 0.0], [0.0, 11.564, 0.0], [0.0, 0.0, 11.564]], "sites_fractional": [["O", 0.0911, 0.4347, 0.9166], ["O", 0.384, 0.7619, 0.2996], ["O", 0.0839, 0.6471, 0.083], ["O", 0.0189, 0.102, 0.2054], ["O", 0.3626, 0.0984, 0.8734], ["O", 0.2548, 0.1095, 0.1093], ["Zr", 0.6319, 0.253, 0.1463], ["Zr", 0.8216, 0.7571, 0.222], ["Zr", 0.5129, 0.5128, 0.7624], ["O", 0.9047, 0.3427, 0.9921], ["Zr", 0.2451, 0.4801, 0.863], ["O", 0.2005, 0.7356, 0.9057], ["O", 0.1987, 0.3445, 0.3399], ["Zr", 0.7605, 0.1589, 0.6934], ["Zr", 0.4182, 0.0921, 0.0467], ["O", 0.9124, 0.8975, 0.3357], ["Si", 0.7534, 0.6788, 0.8351], ["O", 0.2531, 0.7896, 0.1304], ["O", 0.8303, 0.6204, 0.1288], ["O", 0.1509, 0.011, 0.891], ["Si", 0.6328, 0.1229, 0.4191], ["Si", 0.3826, 0.0458, 0.3583], ["Si", 0.978, 0.797, 0.4117], ["O", 0.6498, 0.2555, 0.3567], ["O", 0.2725, 0.5402, 0.0569], ["O", 0.344, 0.3385, 0.1119], ["Si", 0.483, 0.4684, 0.4621], ["O", 0.3433, 0.5821, 0.751], ["O", 0.6416, 0.6229, 0.7677], ["O", 0.6694, 0.7193, 0.2913], ["Si", 0.1591, 0.5501, 0.1512], ["O", 0.5305, 0.2276, 0.9886], ["O", 0.1427, 0.4622, 0.6971], ["O", 0.1183, 0.8163, 0.427], ["Zr", 0.8122, 0.476, 0.0412], ["O", 0.6682, 0.1276, 0.5552], ["Si", 0.9596, 0.7749, 0.6752], ["O", 0.3952, 0.9179, 0.0401], ["O", 0.0336, 0.8921, 0.7066], ["Si", 0.0745, 0.5521, 0.614], ["O", 0.9205, 0.106, 0.6331], ["O", 0.1025, 0.2317, 0.0256], ["O", 0.2786, 0.3262, 0.804], ["Zr", 0.5181, 0.6483, 0.2701], ["Zr", 0.7712, 0.0241, 0.9812], ["Si", 0.9799, 0.1431, 0.5076], ["Si", 0.2968, 0.2846, 0.4156], ["O", 0.8107, 0.9182, 0.1244], ["O", 0.0873, 0.0586, 0.4926], ["O", 0.9222, 0.789, 0.541], ["Zr", 0.9961, 0.048, 0.7951], ["O", 0.7128, 0.1931, 0.8638], ["Si", 0.2585, 0.0417, 0.8062], ["Zr", 0.1939, 0.9362, 0.563], ["O", 0.7023, 0.7752, 0.9255], ["O", 0.3092, 0.1659, 0.3351], ["O", 0.2693, 0.7664, 0.5843], ["O", 0.7015, 0.0386, 0.3355], ["O", 0.4991, 0.0875, 0.4204], ["O", 0.0259, 0.2389, 0.8122], ["O", 0.8474, 0.7453, 0.7525], ["O", 0.5787, 0.3552, 0.7869], ["Zr", 0.2515, 0.6808, 0.4152], ["Si", 0.0284, 0.3116, 0.9381], ["O", 0.3893, 0.9679, 0.242], ["O", 0.5041, 0.4743, 0.5973], ["O", 0.4882, 0.5139, 0.1591], ["O", 0.5968, 0.9954, 0.974], ["O", 0.5077, 0.1523, 0.1869], ["O", 0.9466, 0.0636, 0.9642], ["O", 0.6075, 0.4792, 0.3891], ["Si", 0.7099, 0.3856, 0.3541], ["Zr", 0.5399, 0.8333, 0.9641], ["O", 0.7343, 0.3972, 0.2166], ["O", 0.8169, 0.0166, 0.8001], ["O", 0.4527, 0.7801, 0.8301], ["O", 0.3157, 0.9746, 0.4582], ["O", 0.6681, 0.3793, 0.0021], ["O", 0.948, 0.497, 0.588], ["O", 0.9393, 0.6887, 0.3337], ["Zr", 0.1961, 0.2738, 0.1795], ["O", 0.1048, 0.4233, 0.1536], ["O", 0.7615, 0.1445, 0.1163], ["Si", 0.3938, 0.4639, 0.0703], ["O", 0.0551, 0.6707, 0.6877], ["Zr", 0.8595, 0.0478, 0.2599], ["O", 0.1502, 0.5721, 0.5009], ["O", 0.8108, 0.3173, 0.6484], ["O", 0.4191, 0.5859, 0.4174], ["O", 0.0634, 0.8698, 0.0518], ["O", 0.4281, 0.4723, 0.9327], ["Zr", 0.1666, 0.2843, 0.6847], ["Si", 0.1508, 0.7634, 0.0372], ["Zr", 0.0938, 0.0418, 0.0648], ["Si", 0.8944, 0.374, 0.5529], ["O", 0.8214, 0.395, 0.4348], ["Si", 0.6192, 0.291, 0.9009], ["O", 0.2643, 0.2647, 0.5483], ["O", 0.2056, 0.5983, 0.2725], ["O", 0.292, 0.9306, 0.7259], ["O", 0.1774, 0.1022, 0.7022], ["O", 0.8899, 0.147, 0.405], ["O", 0.4955, 0.76, 0.1243], ["Si", 0.3778, 0.8414, 0.1711], ["O", 0.4195, 0.3543, 0.415], ["Zr", 0.2996, 0.7542, 0.7618], ["O", 0.8114, 0.5688, 0.8988], ["O", 0.0091, 0.2841, 0.5406]]}, "structure_after_r2scan": {"lattice_angstrom": [[11.679, -0.309, 0.178], [-0.309, 11.402, -0.322], [0.178, -0.322, 11.646]], "sites_fractional": [["O", 0.0409, 0.4407, 0.9322], ["O", 0.3812, 0.7704, 0.287], ["O", 0.0779, 0.6419, 0.1027], ["O", 0.0278, 0.121, 0.1994], ["O", 0.3614, 0.1215, 0.8799], ["O", 0.2442, 0.1138, 0.1215], ["Zr", 0.6735, 0.2424, 0.1002], ["Zr", 0.8331, 0.7356, 0.2186], ["Zr", 0.4927, 0.5511, 0.769], ["O", 0.8827, 0.3044, 0.0005], ["Zr", 0.2142, 0.4986, 0.8742], ["O", 0.1848, 0.7069, 0.9093], ["O", 0.2057, 0.3104, 0.3433], ["Zr", 0.7675, 0.1487, 0.6944], ["Zr", 0.4075, 0.1435, 0.0528], ["O", 0.9295, 0.8887, 0.3287], ["Si", 0.7575, 0.702, 0.831], ["O", 0.2652, 0.7875, 0.1129], ["O", 0.8356, 0.5921, 0.1188], ["O", 0.1543, 0.0104, 0.8886], ["Si", 0.6409, 0.0978, 0.4363], ["Si", 0.394, 0.031, 0.3739], ["Si", 0.9842, 0.7909, 0.406], ["O", 0.6336, 0.2387, 0.4229], ["O", 0.2454, 0.5185, 0.0679], ["O", 0.3318, 0.3222, 0.0994], ["Si", 0.4915, 0.4929, 0.4658], ["O", 0.3135, 0.5846, 0.7526], ["O", 0.6398, 0.6475, 0.778], ["O", 0.6731, 0.7122, 0.2733], ["Si", 0.1428, 0.5438, 0.1701], ["O", 0.5302, 0.2677, 0.9813], ["O", 0.1154, 0.4665, 0.7085], ["O", 0.1217, 0.8085, 0.4333], ["Zr", 0.8587, 0.486, 0.9889], ["O", 0.6812, 0.0795, 0.5658], ["Si", 0.9584, 0.7791, 0.6623], ["O", 0.4042, 0.9444, 0.0382], ["O", 0.0439, 0.8951, 0.6944], ["Si", 0.0741, 0.5502, 0.61], ["O", 0.9331, 0.0961, 0.632], ["O", 0.1003, 0.2307, 0.0139], ["O", 0.2383, 0.3378, 0.8217], ["Zr", 0.5125, 0.6619, 0.2497], ["Zr", 0.7856, 0.977, 0.9845], ["Si", 0.9922, 0.1342, 0.5088], ["Si", 0.3074, 0.2862, 0.4271], ["O", 0.8293, 0.8905, 0.1309], ["O", 0.106, 0.0626, 0.4945], ["O", 0.9195, 0.7891, 0.5324], ["Zr", 0.9971, 0.0467, 0.7937], ["O", 0.6857, 0.2213, 0.8291], ["Si", 0.2631, 0.0549, 0.809], ["Zr", 0.1957, 0.9414, 0.5723], ["O", 0.7138, 0.8006, 0.9311], ["O", 0.3528, 0.162, 0.3796], ["O", 0.2661, 0.7681, 0.5927], ["O", 0.7153, 0.0369, 0.3339], ["O", 0.5177, 0.0301, 0.4262], ["O", 0.0114, 0.232, 0.8124], ["O", 0.8454, 0.7741, 0.7444], ["O", 0.5614, 0.4011, 0.7893], ["Zr", 0.262, 0.6877, 0.4216], ["Si", 0.01, 0.2974, 0.9441], ["O", 0.3828, 0.9793, 0.243], ["O", 0.4912, 0.5205, 0.6016], ["O", 0.4651, 0.5214, 0.148], ["O", 0.6197, 0.0062, 0.9581], ["O", 0.5375, 0.1593, 0.1605], ["O", 0.9542, 0.0351, 0.9638], ["O", 0.6199, 0.4695, 0.4119], ["Si", 0.697, 0.3564, 0.3745], ["Zr", 0.5319, 0.8561, 0.9554], ["O", 0.7098, 0.3451, 0.2357], ["O", 0.822, 0.0244, 0.8065], ["O", 0.4441, 0.7672, 0.8272], ["O", 0.3168, 0.951, 0.4593], ["O", 0.6963, 0.4053, 0.9776], ["O", 0.9516, 0.495, 0.567], ["O", 0.9439, 0.6748, 0.3299], ["Zr", 0.1548, 0.265, 0.1873], ["O", 0.0761, 0.4189, 0.1805], ["O", 0.781, 0.1097, 0.1132], ["Si", 0.3729, 0.4551, 0.0637], ["O", 0.045, 0.6745, 0.6788], ["Zr", 0.8658, 0.0378, 0.2574], ["O", 0.1696, 0.566, 0.51], ["O", 0.817, 0.3075, 0.6387], ["O", 0.4398, 0.608, 0.4082], ["O", 0.0698, 0.8589, 0.0591], ["O", 0.396, 0.4909, 0.9295], ["Zr", 0.1527, 0.2899, 0.6844], ["Si", 0.1509, 0.7508, 0.0437], ["Zr", 0.0977, 0.0323, 0.0591], ["Si", 0.8972, 0.3641, 0.5402], ["O", 0.8257, 0.3719, 0.4248], ["Si", 0.6142, 0.3278, 0.8845], ["O", 0.2658, 0.2867, 0.5603], ["O", 0.2023, 0.5995, 0.283], ["O", 0.3001, 0.939, 0.7314], ["O", 0.1858, 0.1071, 0.7064], ["O", 0.9086, 0.1295, 0.4056], ["O", 0.5001, 0.7827, 0.114], ["Si", 0.3813, 0.8559, 0.1637], ["O", 0.4116, 0.3832, 0.4193], ["Zr", 0.2874, 0.758, 0.7635], ["O", 0.8327, 0.5995, 0.8733], ["O", 0.0156, 0.2813, 0.5384]]}, "run_times": ["r²SCAN and HSE06 on the channel's crystal in our DFT code (8 atoms): 8 s on 16 vCPUs (Intel Xeon).", "melt, quench and vibrations of the glass with PET-MAD, 6 runs (108 atoms): 3,154 to 3,234 s each on 4 vCPUs (AMD EPYC).", "r²SCAN relaxation of the glass in our DFT code, 6 runs (108 atoms): 109 to 678 s each on 16 vCPUs (AMD EPYC, Intel Xeon).", "levels of the glass in our DFT code, once with HSE06 and twice with dielectric-dependent PBE0, 6 runs (108 atoms): 219 to 726 s each on 16 vCPUs (AMD EPYC, Intel Xeon).", "melt and quench of the insulator on the channel with PET-MAD, 10 runs (282 atoms): 818 to 1,541 s each on 16 vCPUs (AMD EPYC, Intel Xeon).", "r²SCAN relaxation of the stack in our DFT code, 10 runs (378 atoms): 175 to 393 s each on 16 vCPUs (AMD EPYC, Intel Xeon)."]}